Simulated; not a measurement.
{"formula": "Y2RuZn6", "space_group": "P-3m1", "property": "optical response and colour of a metal", "method": {"name": "r²SCAN", "program": "dft", "known_error": "In our tests on 21 metals, its reflectance near 633 nm missed the measured one by 4 percentage points in the median, but by 19 to 28 in copper, TiN and AuAl₂, and in an earlier test by 38 in VN."}, "notes": ["The spectrum is that of independent particles, without local fields or spin–orbit coupling. The free electrons' damping isn't calculated, but taken as 0.1 eV. The transitions between bands are smeared by 0.1 eV, and their lifetimes, which would smooth peaks and dips, are left out.", "A reflectance is a flat surface's at normal incidence, and the colour is that of its mirror reflection in daylight. They and ε are means over polarisations. The film is free-standing and has that mean ε, and the sunlight is AM1.5G. The sphere is far smaller than the wavelength, and a value for a range is a mean over photon energy. The dip is the lowest clear local minimum from 390 to 750 nm, and its place is only rough.", "The lowest plasmon is taken as the first energy at which ε₁ rises through zero with an ε₂ under 2, or under 5 if that zero is sharp. The strongest peak of energy loss can lie far higher. Over 8 eV ε₁ often grazes zero, so the plasmon can be many eV wide, and another zero could have counted. Its energy hasn't been tested against measurement."], "structure": {"cell": {"a": 5.616, "c": 5.729}, "sites": [["Y", "2d", "1/3", "2/3", 0.1471], ["Ru", "1a", 0, 0, 0], ["Zn", "6i", 0.1765, 0.8235, 0.6686]], "relaxed_in": "r²SCAN", "starting_structure": "a calculated one from the Alexandria database"}, "values": {"unscreened_plasma_energy_of_free_electrons_eV": 3.49, "least_unscreened_plasma_energy_over_polarisations_eV": 3.43, "polarisation_of_plasmon_and_onset": "none, as they are those of the mean ε", "lowest_plasmon_eV": 13.91, "interband_onset_eV": null, "reflectance_percent": {"450 nm": 60, "550 nm": 60, "633 nm": 59, "650 nm": 59}, "permittivity_at_633_nm": {"ε1": 0.64, "ε2": 27}, "dip_in_reflectance": {"wavelength_nm": 740, "reflectance_percent": 55}, "interband_ε2": {"0.5 eV": 56, "0.75 eV": 43, "1 eV": 39, "1.25 eV": 29, "1.5 eV": 25, "2 eV": 26, "3 eV": 13, "5 eV": 6.2}, "colour_CIELAB": {"L*": 82, "a*": -2, "b*": 0, "C*": 2}, "sunlight_absorbed_by_an_opaque_piece_percent": 40, "daylight_through_a_10_nm_film_percent": 17, "width_of_hyperbolic_range_eV": 0.0, "absorption_of_a_small_sphere_in_water_um2_per_um3": {"400 to 700 nm": 14, "700 to 1350 nm": 4.7}, "mean_interband_ε2_from_800_to_2500_nm": 37}, "ground_state": {"method": "r²SCAN", "program": "dft", "energy_above_hull_meV_per_atom": 29, "magnetic_order": "none"}, "notes_on_the_results": {"notes": ["The free electrons' plasma energy is 3.49 eV (3.4 across c and 3.6 along c). The mean ε₁ first rises through zero at 0.89 eV, but with an ε₂ of 41 that is too damped to count as a plasmon. The lowest zero that is sharp, or has little loss, is the plasmon at 13.91 eV.", "The mean ε₂ of the transitions between bands is already over 1 at 0.3 eV, the lowest energy that is looked at, so no onset is given. A clear window, in which it stays under 1 just above the plasmon, is looked for only where the plasmon lies under 5 eV.", "At 633 nm, by axis, ε is 5.8 + 28i across c and −9.8 + 23i along c. Depending on the polarisation, it reflects 56% across c and 65% along c, a contrast of 9 points.", "The absorption of a small sphere of it in water has no strong, clear peak between 0.5 and 5 eV, but rises to 83 μm² per μm³ by 5 eV. The sphere's plasmon needs ε₁ near −3.5 and a small ε₂.", "From 0.79 eV to 2.21 eV, ε₁ is negative for one polarisation and positive for another. But to count as hyperbolic it has to be larger in size than ε₂ in both, and no such range is 0.05 eV wide. Within that stretch it comes nearest at 1.87 eV, where ε is 7.8 + 28i across c and −7.9 + 27i along c."]}, "run_times": {"this_property": ["r²SCAN single point with independent-particle optics (9 atoms, 486 k-points, 119 bands, k·p interpolation between the k-points): 89 s on 4 vCPUs (AMD EPYC)."]}}